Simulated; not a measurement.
{"formula": "Y6PdBi2", "space_group": "P-62m", "property": "a calculation that gave no result", "of": {"calculation": "magnetocrystalline anisotropy", "settings": {"functional": "r2SCAN", "self-consistent": false}}, "method": {"name": "magnetocrystalline anisotropy, for the crystal as relaxed in r²SCAN+rVV10", "program": "dft"}, "notes": ["The remaining notes are on the crystal's structure and ground state.", "r²SCAN+rVV10 can give a metal moments that are too large, or that the real one lacks, and can choose the wrong order."], "structure": {"cell": {"a": 8.427, "c": 4.138}, "sites": [["Y", "3f", 0.4033, 0, 0], ["Y", "3g", 0.759, 0, 0.5], ["Pd", "1a", 0, 0, 0], ["Bi", "2d", "1/3", "2/3", 0.5]], "relaxed_in": "r²SCAN+rVV10", "starting_structure": "a calculated one from the Alexandria database"}, "ground_state": {"method": "r²SCAN+rVV10", "program": "dft", "energy_above_hull_meV_per_atom": 0, "magnetic_order": "ferromagnetic"}, "notes_on_the_results": {"notes": ["The anisotropy is not settled, since the spins' response to spin–orbit coupling could not be solved."]}, "run_times": {"this_calculation": ["r²SCAN single point with force-theorem magnetic anisotropy, stopped by an error (9 atoms, 225 k-points, spin-polarised): 51 s on 16 vCPUs (AMD EPYC)."]}}